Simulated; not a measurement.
{"formula": "BaCd(CO3)2", "space_group": "R-3", "property": "refractive index and optical absorption", "method": {"name": "r²SCAN by independent particles, moved to HSE06's gap, without excitons, local fields, phonons or spin–orbit coupling", "program": "dft", "known_error": "In our tests on 54 crystals with direct gaps over 1.2 eV, it missed the refractive index measured below the gap by 3% on average, while Abbe numbers were about a quarter too high, and absorption near the edge was often only half the measured."}, "notes": ["Local fields, which are strong in a molecule or a molecular ion, would lower the index most along its bonds, and can halve the birefringence, though they hardly changed a carbonate's.", "The remaining notes are on the crystal's structure and ground state.", "The gap in r²SCAN is typically 20 to 30% too narrow, by our tests."], "values": {"refractive_index_at_long_wavelengths": 1.67, "electronic_permittivity": 2.78, "refractive_index_at_589_nm": 1.69, "refractive_index_at_589_nm_by_polarisation": {"across c": 1.74, "along c": 1.57}, "birefringence_at_long_wavelengths": 0.155, "birefringence_at_589_nm": 0.164, "abbe_number": 57, "onset_of_direct_absorption_at_1_per_μm_eV": 6.01, "onset_above_band_gap_eV": 0.55, "onset_of_direct_absorption_at_10_per_μm_eV": 6.96, "direct_absorption_at_589_nm_per_μm": 0, "efficiency_of_an_ideal_solar_cell_0.5_μm_thick_by_direct_absorption_percent": 0.0}, "structure": {"cell": {"a": 5.176, "c": 17.956}, "sites": [["Ba", "3a", 0, 0, 0], ["Cd", "3b", 0, 0, 0.5], ["C", "6c", 0, 0, 0.2423], ["O", "18f", 0.0605, 0.2732, 0.2441]], "relaxed_in": "r²SCAN", "starting_structure": "a calculated one, made by putting other elements into a structure from the Materials Project or the Crystallography Open Database and relaxing it with the learned potential PET-OMat"}, "ground_state": {"method": "r²SCAN", "program": "dft", "energy_above_hull_meV_per_atom": 31, "magnetic_order": "none"}, "notes_on_the_results": {"notes": ["Every transition is moved up by 1.28 eV, which makes the least direct gap 5.71 eV, as in HSE06. The band gap in HSE06 is 5.46 eV, and without phonons nothing is absorbed between the two.", "The transition across r²SCAN's least direct gap, at Γ, is weak: its Kane energy 2|p|²/m is 0.05 eV, as a mean over polarisations (0.00 across c and 0.15 along c). The first transition at that point whose mean Kane energy is 1 eV or more lies 1.08 eV higher.", "Direct absorption that is under 1 per μm, but can still matter in a thick piece, begins at the least direct gap of 5.71 eV.", "Some polarisation reaches 1 per μm at 5.83 eV, and at 6.04 eV all of them do, a spread of 0.21 eV. By axis, it is first reached at 6.04 eV across c and 5.83 eV along c. In between, the strongest absorption falls back to 0.93 per μm, at 5.92 eV.", "Up to 13 eV, the mean ε₂, smoothed by 0.1 eV, has peaks of 3.4 at 9.3 eV and 1.8 at 11.3 eV.", "The onsets share the error of HSE06's gap. In our tests on crystals other than halides to which it gave 4 to 6 eV, HSE06 missed 14 measured band gaps by 0.4 eV on average, nearly always too narrow, and 28 edges of absorption by as much, either way."]}, "run_times": {"this_property": ["HSE06 single point with band energies (10 atoms, 50 k-points, bands at 3 k-points): 9 s on 16 vCPUs (AMD EPYC).", "r²SCAN single point with independent-particle optics, 2 runs (10 atoms, 196 k-points): 10 s (1 k-point for the optics, 23 empty bands) and 95 s (36 empty bands, k·p interpolation between the k-points) on 4 vCPUs.", "Together these used 9.4 vCPU-minutes."]}}